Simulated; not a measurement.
{"formula": "La6In2O", "space_group": "Fm-3m", "property": "magnetic ground state among collinear orders", "method": {"name": "r²SCAN", "program": "dft", "known_error": "On metals with no moment on V to Ni or in an f shell in our tests, it told rightly whether a magnet has a net moment or is an antiferromagnet in 4 of 7, gave moments to 7 of 18 that have no magnetic order, and made weak magnets' moments several times too large. Its competing phases and elements may have used one too. Put on one zero, their energies agreed within 0.13 meV per atom in nine of ten, but about one magnetic run in fifty ended in another state."}, "notes": ["The moments are spins alone, and a site's is that within a sphere whose radius is about 0.4 of its atom's shortest bond."], "caution": "Some of these results are doubtful; see the notes after them.", "structure": {"cell": {"a": 10.27}, "sites": [["La", "24e", 0.2466, 0, 0], ["In", "8c", 0.25, 0.25, 0.25], ["O", "4a", 0, 0, 0]], "relaxed_in": "r²SCAN", "starting_structure": "a calculated one from the Alexandria database"}, "values": {"magnetic_order": "antiferromagnetic", "kind_of_order_is_decided_in_this_method": true, "net_moment_μB_per_formula_unit": 0.0, "list_of_orders": [{"order": "the ground state's order", "energy_meV_per_magnetic_atom": -4.9}, {"order": "no moments", "energy_meV_per_magnetic_atom": 0}]}, "ground_state": {"method": "r²SCAN", "program": "dft", "energy_above_hull_meV_per_atom": 93}, "notes_on_the_results": {"notes": ["By their coarse meshes of k-points, the list's energies can be several meV off.", "Spins are opposed in half of the La–La pairs at 3.58 Å and in half at 3.68 Å. The spins form alternating (111) layers, 3.0 Å apart. The pairs that O bridges at over 140° are La–O–La at 5.06 Å (180°), all opposed. Only some starts reach its moments, and DFT often gives such a metal moments that the real one lacks, so this one's may not be real.", "This is the lowest state found from eight collinear starts. The list's distances and energies, per La, are from rougher runs with fewer k-points, on the structure relaxed from parallel spins. With the two compared states relaxed and with the full k-points, this state lies 4.6 meV per La below the state without moments."]}}